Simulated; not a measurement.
{"formula": "Na2CeUSe4", "space_group": "P2/m", "property": "Bader charges", "method": {"name": "r²SCAN+rVV10, with Bader's analysis of the density", "program": "our DFT code", "known_error": "In our tests on over 100 crystals, our DFT code's and VASP's mean charges of an element differed by 0.01 e in the median, and by about 0.3 e at most, in perchlorates, where our DFT code's match a calculation with all the electrons."}, "notes": ["A Bader charge is not an oxidation state: in a salt it's usually smaller, and in an alloy it also counts how the atoms share the space.", "Our own script averages the atoms' charges, and gives any maximum of the density on a bond between two like atoms of a non-metal or metalloid to those atoms.", "The values leave out spin–orbit coupling.", "The remaining notes are on the crystal's structure and ground state.", "r²SCAN leaves the 4f electron of trivalent Ce at the Fermi level, which can make an insulator a metal. A partly filled 4f shell has several states in r²SCAN, and a calculation can end in one that is up to 0.1 eV per atom above the lowest.", "A partly filled 5f shell has several states in r²SCAN, and a calculation can end in one that is up to 0.1 eV per atom above the lowest, with another gap and another ranking of the magnetic orders.", "The ground state's moments on uranium are the spins alone, without the orbital moments that spin–orbit coupling brings. The real moments on uranium, and their order, may be quite different, or they may vanish.", "r²SCAN puts the filled 5f levels of uranium too high and the empty ones too low, so the real gap may be much wider than r²SCAN's.", "With spin–orbit coupling a gap in r²SCAN+rVV10 is usually too narrow, so it needn't be nearer the real one than the gap without.", "r²SCAN+rVV10 can choose the wrong magnetic order, or give one to a crystal that really has none."], "values": {"mean_charges_e": {"Na": 0.86, "Ce": 1.78, "U": 1.84, "Se": -1.33}, "mean_basin_volumes_Å3": {"Na": 9.7, "Ce": 21.2, "U": 22.6, "Se": 38.3}}, "structure": {"cell": {"a": 7.394, "b": 4.272, "c": 7.287, "beta": 109.74}, "sites": [["Na", "1a", 0, 0, 0], ["Na", "1e", 0.5, 0.5, 0], ["Ce", "1f", 0, 0.5, 0.5], ["U", "1g", 0.5, 0, 0.5], ["Se", "2m", 0.2497, 0, 0.7407], ["Se", "2n", 0.256, 0.5, 0.2602]], "relaxed_in": "r²SCAN+rVV10", "starting_structure": "a calculated one from the Alexandria database"}, "ground_state": {"method": "r²SCAN+rVV10", "program": "our DFT code", "energy_above_hull_meV_per_atom": 3, "magnetic_order": "antiferromagnetic"}, "run_times": {"this_property": ["Our DFT code, r²SCAN+rVV10 single point with Bader charges (16 atoms, 105 k-points, spin-polarised): 18 min on 16 vCPUs (Intel Xeon)."]}}